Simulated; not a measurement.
{"formula": "TlSnAsF6", "space_group": "P3", "property": "band gap", "method": {"name": "HSE06, without phonons or spin–orbit coupling, but for the values that name the coupling", "program": "dft", "known_error": "In our tests on ten halides of Tl or Pb, HSE06 without spin–orbit coupling missed the measured gap by 0.3 eV on average, either way."}, "notes": ["The change that spin–orbit coupling makes to the gap is from HSE06 made self-consistent with it.", "In our tests on five halides of Tl or Pb, HSE06's gap with the coupling was 0.4 to 1.0 eV narrower than the measured one."], "values": {"band_gap_eV": 4.32, "gap_type": "indirect", "valence_top_at": "A", "conduction_bottom_at": "L", "least_direct_gap_eV": 4.39, "least_direct_gap_at": "L", "band_gap_with_spin_orbit_eV": 4.1, "least_direct_gap_with_spin_orbit_eV": 4.15}, "structure": {"cell": {"a": 6.512, "c": 4.267}, "sites": [["Tl", "1a", 0, 0, 0], ["Sn", "1b", "1/3", "2/3", 0.5202], ["As", "1c", "2/3", "1/3", 0.3695], ["F", "3d", 0.0764, 0.6612, 0.2206], ["F", "3d", 0.4222, 0.1409, 0.6106]], "relaxed_in": "r²SCAN+rVV10", "starting_structure": "a calculated one from the Alexandria database"}, "ground_state": {"method": "r²SCAN+rVV10", "program": "dft", "energy_above_hull_meV_per_atom": 92, "band_gap_eV": 3.53, "band_gap_with_spin_orbit_eV": 3.29, "magnetic_order": "none"}, "run_times": {"this_property": ["HSE06 single point with band energies, 2 runs (9 atoms, 36 k-points): 17 s (bands at 3 k-points) and 26 s (bands at 2 k-points) on 16 vCPUs (Intel Xeon).", "HSE06+SOC single point with band energies (9 atoms, 36 k-points, bands at 2 k-points): 2.4 min on 16 vCPUs (Intel Xeon).", "Together these used 50 vCPU-minutes."]}}